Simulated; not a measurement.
{"formula": "Rb2Pd3Se4", "space_group": "Fddd", "property": "dielectric response", "method": {"name": "r²SCAN perturbation theory for the field, and r²SCAN+rVV10 finite displacements for the vibrations, at 0 K", "program": "dft", "known_error": "In our tests against measurements, in r²SCAN, electronic permittivities over 5, in transition metals' compounds, were typically 16% too high (12 crystals), and static ones under 20 in those compounds were 13% off (10, mostly measured at room temperature)."}, "notes": ["In our tests on crystals that have gaps under 1.5 eV and no Pb or Bi, the electronic permittivity was up to 40% off.", "The indices and the reflectance, at normal incidence, hold well below the gap and above the vibrations, and the polarisability is by Clausius and Mossotti's relation. A single permittivity is a mean over directions, and the single index and the reflectance follow from the mean electronic permittivity. The principal indices are listed lowest first, and the birefringence is their spread.", "Tensors have x along a and y in the plane of a and b, and a Born tensor is that of the atom at its site's listed position, with a row for each direction of the field. An element's sites are numbered in the structure's order.", "The listed frequencies are harmonic, at Γ and transverse, with each degenerate set given once. Stability away from Γ wasn't calculated."], "caution": "Some of these results are doubtful; see the notes after them.", "values": {"static_permittivity": 9.93, "electronic_permittivity": 7.19, "ionic_permittivity": 2.74, "refractive_index": 2.68, "principal_refractive_indices": [2.434, 2.784, 2.812], "birefringence": 0.378, "reflectance_below_the_gap": 0.209, "electronic_polarisability_Å3_per_formula_unit": 38.0, "static_permittivity_tensor": [[10.6, 0, 0], [0, 10.5, 0], [0, 0, 8.67]], "electronic_permittivity_tensor": [[7.91, 0, 0], [0, 7.75, 0], [0, 0, 5.92]], "born_charges_e": [{"site": "Rb", "mean": 1.42, "tensor": [[1.52, -0.08, 0], [-0.09, 1.43, 0], [0, 0, 1.3]]}, {"site": "Pd1", "mean": 0.43, "tensor": [[-0.42, 0, 0], [0, 1.03, 0], [0, 0, 0.68]]}, {"site": "Pd2", "mean": 0.45, "tensor": [[0.7, -0.58, 0], [-0.59, -0.02, 0], [0, 0, 0.67]]}, {"site": "Se", "mean": -1.04, "tensor": [[-1.01, 0.01, -0.15], [0.01, -0.96, 0.06], [-0.18, 0.02, -1.16]]}], "infrared_active_frequencies_cm-1": [59, 62, 65, 70, 74, 79, 94, 115, 115, 126, 146, 147, 170, 181, 198, 218, 233, 234, 253], "permittivity_that_each_adds": [0.0, 0.01, 0.8, 0.83, 0.83, 0.0, 0.01, 0.0, 0.0, 0.0, 0.0, 0.0, 0.01, 0.0, 0.0, 0.1, 0.07, 0.07, 0.0], "other_optical_frequencies_cm-1": [20, 24, 38, 62, 64, 67, 75, 76, 78, 78, 79, 93, 93, 96, 115, 116, 129, 147, 148, 169, 170, 171, 183, 199, 199, 200, 217, 218, 225, 234, 235, 254], "highest_polar_longitudinal_frequency_cm-1": 253}, "structure": {"origin_choice": 2, "cell": {"a": 6.36, "b": 11.051, "c": 26.861}, "sites": [["Rb", "16g", 0.125, 0.125, 0.5502], ["Pd", "8a", 0.125, 0.125, 0.125], ["Pd", "16g", 0.125, 0.125, 0.3746], ["Se", "32h", 0.1217, 0.2914, 0.0637]], "relaxed_in": "r²SCAN+rVV10", "starting_structure": "a calculated one from the Materials Project"}, "ground_state": {"method": "r²SCAN+rVV10", "program": "dft", "energy_above_hull_meV_per_atom": 0, "magnetic_order": "none"}, "notes_on_the_results": {"notes": ["The least direct gap is only 1.16 eV in r²SCAN+rVV10, whose gaps are usually too narrow, so the electronic permittivity and the figures that grow with it may be too large. In our tests r²SCAN's ε∞ was 7% above measurement in GaAs, but 29% in Cu₂O, whose band edge has d states.", "Of the 2.74 that the ions add to the mean permittivity, 0.83 comes from the vibration at 74 cm⁻¹ (kinetic energy 78% Rb and 12% Se), 0.83 from that at 70 cm⁻¹ (78% Rb and 12% Se) and 0.80 from that at 65 cm⁻¹ (77% Rb, 12% Se and 11% Pd). The polar vibrations' mean frequency, weighted by what each adds and taken over inverse squares, is 72 cm⁻¹.", "The lowest optical vibration's kinetic energy is 44% Pd, 42% Se and 14% Rb, and the highest one's 73% Pd and 27% Se.", "The lowest vibration at Γ, at 20 cm⁻¹, is too near zero to tell whether the crystal would distort.", "The structure's symmetry forbids piezoelectricity.", "The remaining notes are on the crystal's structure and ground state.", "At its size, the gap in r²SCAN+rVV10 is typically 20 to 40% too narrow, by our tests, and can be under half the real one."]}, "run_times": {"this_property": ["r²SCAN+rVV10 finite-difference Γ-point phonons with their ground state (18 atoms, 75 k-points): 8.2 min on 16 vCPUs (Intel Xeon).", "r²SCAN DFPT permittivity and Born charges with their ground state (18 atoms, 75 k-points, further k-points of its own for the field's response): 32 s on 16 vCPUs (AMD EPYC).", "Together these used 2.3 vCPU-hours."]}}